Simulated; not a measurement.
{"material": "amorphous B₃₁Si₂₆Al₂₄Ti₁₉ oxide", "family": "silicate glasses and oxynitrides", "design": {"base": "Si", "second": "B", "second_percent": 31, "third": "Al", "third_percent": 24, "fourth": "Ti", "fourth_percent": 19, "nitrogen": 0}, "nominal_atomic_percent": {"Al": 8.81, "B": 11.38, "O": 63.3, "Si": 9.54, "Ti": 6.97}, "method": "One cell of this glass, which learned potentials quenched from the melt and DFT then relaxed. One cell's values scatter about the glass's. Springs kept the hot anions from pairing. So fast a quench leaves more disorder than a real glass has, and the composition may really crystallise or unmix. VASP then calculated the cells in r²SCAN+rVV10 at one k-point, without spin. A cell counts as relaxed if no force is over 0.15 eV/Å. A learned potential proposes how the ions follow a strain or a field, and directions in which it slides are pinned. That can leave one cell's modulus a fifth too high. The moduli are Voigt's averages, an upper bound. Neighbours are counted within 1.32 times the cation's usual distance to its three nearest anions, and their means are over the cations. The mean bond length averages each kind of bond's median. The formation energy is from the elements' crystals and molecules, whose runs had their own cutoff and k-meshes, with no correction. The electrons' responses are plain r²SCAN's. The spectrum is of independent electrons on a finer mesh, with the empty bands raised by HSE06's shift. Tauc's line is fitted where α is 30,000 to 200,000 per cm, and no gap is given where it ends well below the cells' lowest transitions. The index is at 633 nm, from ε∞ in a finite field, with that spectrum's dispersion.", "check_against_measurements": {"summary": "Against measurements on dense films and bulk glasses of oxides and oxynitrides, this method's mean error, and its root-mean-square error in a change, were: density 1% low and 5% (45 cases); Young's modulus 18% low and 21% (29 cases); index 1% high and 3% (34 cases); dielectric constant κ 3% low and 37% (76 cases); Tauc gap 13% low and 23% (31 cases, and 1 with no value). Over amorphous materials of all sorts, they were 1% high and 2% for 50 bond lengths, and 1% high and 13% for 53 coordination numbers. No formation energy or thermal conductivity was compared.", "properties": {"density": {"bar": "met", "least_change_taken_as_resolved": "12%"}, "Young's modulus": {"bar": "missed, with an error in a change of 21% (23% among films), against a bar of 11% and 64% for predicting no change", "least_change_taken_as_resolved": "26%"}, "refractive index": {"bar": "missed, with an error in a change of 4.1% among films, against a bar of 3.5% and 19% for predicting no change", "least_change_taken_as_resolved": "7%"}, "dielectric constant κ": {"bar": "missed, with an error in a change of 37% (45% among films), against a bar of 15% and 90% for predicting no change", "least_change_taken_as_resolved": "57%"}, "Tauc gap": {"bar": "missed, with an error in a change of 23%, against a bar of 9% and 39% for predicting no change", "least_change_taken_as_resolved": "26%"}, "mean bond length": {"bar": "missed, with an error in a change of 2.7% among films, against a bar of 2% and 22% for predicting no change", "least_change_taken_as_resolved": "4%"}, "mean coordination number": {"bar": "missed, with an error in a change of 13% (15% among films), against a bar of 10% and 69% for predicting no change", "least_change_taken_as_resolved": "17%"}}}, "atoms_in_the_cell": {"Al": 9, "B": 11, "O": 62, "Si": 9, "Ti": 7}, "density_g_per_cm3": 2.654, "youngs_modulus_gpa": 64.436, "mean_coordination": 3.944, "mean_bond_length_angstrom": 1.672, "formation_energy_ev_per_atom": -2.913, "static_dielectric_constant": 6.657, "refractive_index": 1.698, "tauc_gap_ev": 4.45, "bulk_modulus_gpa": 44.213, "shear_modulus_gpa": 25.629, "electronic_dielectric_constant": 2.809, "hse06_gap_between_levels_at_gamma_ev": 4.022, "failures": [], "structure_from_the_learned_potential": {"cubic_cell_side_angstrom": 10.661, "positions_angstrom": {"Al": [[0.453, 6.557, 6.973], [1.534, 10.292, 2.445], [5.995, 9.383, 9.857], [6.199, 5.96, 7.648], [1.487, 5.273, 4.648], [3.463, 4.665, 0.225], [2.748, 7.438, 5.562], [6.454, 3.321, 9.553], [9.867, 9.313, 0.613]], "B": [[0.56, 3.579, 6.772], [6.793, 7.3, 3.966], [8.35, 7.521, 6.675], [4.565, 2.857, 1.123], [9.777, 7.1, 9.508], [1.197, 0.512, 10.517], [6.5, 8.798, 5.911], [0.833, 7.76, 1.823], [1.1, 3.089, 0.36], [6.845, 5.613, 2.373], [9.871, 1.628, 6.45]], "O": [[6.562, 5.162, 9.255], [4.234, 8.993, 1.531], [1.073, 7.004, 5.166], [6.395, 7.699, 10.139], [2.018, 3.769, 10.283], [7.493, 4.738, 3.18], [7.812, 8.728, 6.303], [8.779, 6.373, 10.167], [1.878, 0.114, 9.437], [3.144, 10.546, 7.192], [2.298, 7.032, 7.287], [7.288, 10.375, 9.21], [2.986, 0.612, 2.338], [0.996, 3.265, 8.009], [10.334, 9.008, 4.483], [3.348, 1.258, 4.809], [3.942, 6.09, 1.078], [4.813, 7.025, 7.769], [3.206, 5.856, 4.827], [3.083, 7.756, 9.746], [6.143, 6.629, 2.978], [9.572, 7.112, 6.137], [7.922, 3.505, 5.501], [0.024, 2.632, 5.99], [0.823, 10.189, 0.769], [7.726, 6.711, 7.514], [1.822, 8.521, 2.476], [4.955, 3.496, 10.604], [6.912, 5.493, 1.039], [1.64, 3.618, 3.747], [5.616, 9.674, 6.398], [1.336, 6.838, 1.004], [10.547, 6.479, 8.581], [0.442, 3.768, 1.348], [7.197, 2.156, 3.342], [5.662, 10.617, 3.725], [9.577, 3.18, 3.436], [3.379, 3.772, 6.716], [6.739, 1.262, 5.743], [4.474, 10.113, 9.444], [4.597, 3.392, 4.051], [3.442, 5.225, 9.07], [10.018, 0.412, 5.901], [8.871, 0.046, 0.691], [3.269, 8.949, 4.987], [8.171, 7.315, 3.92], [10.168, 8.114, 1.986], [0.734, 4.856, 6.259], [6.062, 7.93, 4.913], [5.86, 5.136, 6.15], [3.594, 1.916, 8.797], [0.117, 5.512, 3.448], [5.068, 1.819, 1.77], [0.336, 0.488, 3.364], [3.443, 3.459, 1.648], [0.823, 1.779, 0.168], [6.493, 2.949, 7.834], [8.85, 1.907, 7.307], [9.942, 8.406, 9.827], [8.338, 10.612, 3.965], [7.38, 2.149, 10.432], [6.301, 10.418, 0.77]], "Si": [[7.57, 0.556, 10.563], [8.032, 3.42, 3.881], [9.91, 10.556, 4.38], [7.439, 2.426, 6.664], [7.187, 6.32, 10.327], [3.34, 0.294, 8.738], [3.415, 6.798, 8.51], [0.212, 3.945, 2.908], [6.981, 0.804, 4.194]], "Ti": [[3.109, 7.614, 0.919], [9.939, 7.352, 4.182], [3.256, 2.326, 3.403], [2.755, 3.45, 8.389], [4.882, 10.585, 1.998], [4.061, 10.374, 5.668], [4.409, 4.518, 5.43]]}}, "structure_relaxed_by_dft": {"cubic_cell_side_angstrom": 10.67, "positions_angstrom": {"Al": [[0.43, 6.601, 6.991], [1.682, 10.224, 2.564], [6.038, 9.319, 9.827], [6.196, 5.92, 7.595], [1.44, 5.317, 4.661], [3.496, 4.593, 0.27], [2.741, 7.435, 5.59], [6.423, 3.253, 9.479], [9.938, 9.322, 0.643]], "B": [[0.548, 3.629, 6.801], [6.803, 7.421, 3.938], [8.319, 7.603, 6.676], [4.588, 2.705, 1.009], [9.79, 7.079, 9.541], [1.232, 0.553, 0.058], [6.437, 8.866, 5.91], [0.835, 7.744, 1.855], [1.11, 3.097, 0.44], [6.813, 5.71, 2.34], [9.888, 1.657, 6.489]], "O": [[6.58, 5.096, 9.196], [4.187, 8.987, 1.487], [1.051, 7.044, 5.198], [6.349, 7.614, 10.056], [2.081, 3.648, 10.333], [7.353, 4.843, 3.245], [7.744, 8.806, 6.325], [8.766, 6.345, 10.161], [1.951, 0.257, 9.645], [2.982, 10.352, 7.358], [2.276, 7.024, 7.31], [7.328, 10.288, 9.139], [3.104, 0.601, 2.474], [1.008, 3.323, 8.037], [10.39, 9.097, 4.465], [3.228, 1.243, 4.988], [3.88, 6.026, 1.157], [4.779, 6.949, 7.712], [3.171, 5.865, 4.815], [3.134, 7.741, 9.757], [6.206, 6.828, 2.861], [9.581, 7.251, 6.178], [7.928, 3.505, 5.473], [0.024, 2.667, 6.024], [0.901, 10.163, 0.907], [7.687, 6.732, 7.451], [1.843, 8.434, 2.565], [4.938, 3.48, 10.541], [6.885, 5.474, 1.015], [1.547, 3.658, 3.761], [5.525, 9.733, 6.392], [1.307, 6.876, 0.956], [10.552, 6.469, 8.599], [0.464, 3.917, 1.328], [7.119, 2.246, 3.288], [5.835, 10.598, 3.59], [9.5, 3.291, 3.351], [3.332, 3.868, 6.732], [6.834, 1.217, 5.674], [4.529, 10.138, 9.505], [4.452, 3.286, 4.085], [3.404, 5.212, 9.121], [10.07, 0.434, 5.953], [8.994, 0.082, 0.571], [3.202, 8.964, 4.995], [8.183, 7.422, 3.959], [10.184, 8.131, 2.028], [0.69, 4.902, 6.27], [6.031, 7.989, 4.9], [5.855, 5.101, 6.085], [3.649, 1.882, 8.648], [0.088, 5.598, 3.451], [5.187, 1.586, 1.339], [0.571, 0.562, 3.479], [3.531, 3.273, 1.678], [0.793, 1.779, 0.448], [6.44, 2.902, 7.757], [8.846, 1.939, 7.322], [9.964, 8.374, 9.898], [8.523, 0.155, 3.861], [7.361, 2.063, 10.323], [6.478, 10.213, 0.744]], "Si": [[7.631, 0.476, 10.482], [7.961, 3.5, 3.847], [10.044, 10.666, 4.403], [7.444, 2.405, 6.62], [7.174, 6.257, 10.283], [3.349, 0.272, 8.824], [3.404, 6.763, 8.516], [0.152, 4.045, 2.882], [7.072, 0.848, 4.104]], "Ti": [[3.102, 7.58, 0.919], [9.95, 7.447, 4.209], [3.057, 2.255, 3.532], [2.772, 3.443, 8.406], [5.013, 10.521, 1.918], [3.893, 10.363, 5.821], [4.371, 4.512, 5.408]]}}, "run_times": ["melt and quench on the learned potential PET-MAD-S 1.6 (with VASP's single points, to correct its pressure), 6 runs (98 to 101 atoms): 7,156 to 10,309 s each on 4 vCPUs (AMD EPYC).", "r²SCAN+rVV10 relaxation in VASP, 6 runs (98 to 101 atoms): 314 to 745 s each on 16 vCPUs (AMD EPYC, Intel Xeon).", "r²SCAN response to a field in VASP, 4 runs (98 to 101 atoms): 777 to 1,940 s each on 16 vCPUs (AMD EPYC, Intel Xeon).", "r²SCAN response to a field in VASP (again, by damped steps, as the Born charges had missed their sum rule), 2 runs (101 atoms): 2,060 to 3,697 s each on 16 vCPUs (AMD EPYC).", "r²SCAN+rVV10 force constants in VASP, 4 runs (98 to 101 atoms): 581 to 1,101 s each on 16 vCPUs (AMD EPYC, Intel Xeon).", "r²SCAN+rVV10 elastic constants in VASP, 6 runs (98 to 101 atoms): 704 to 1,762 s each on 16 vCPUs (AMD EPYC, Intel Xeon).", "HSE06 levels in VASP, 4 runs (98 to 101 atoms): 154 to 353 s each on 16 vCPUs (AMD EPYC, Intel Xeon).", "r²SCAN optical spectrum in VASP, 4 runs (98 to 101 atoms): 406 to 895 s each on 16 vCPUs (AMD EPYC, Intel Xeon)."]}